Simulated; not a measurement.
{"formula": "TiAl3", "space_group": "I4/mmm", "property": "electron–phonon coupling and superconductivity", "method": {"name": "Harmonic phonons and their coupling to the electrons by linear response in r²SCAN, without spin–orbit coupling, and then the isotropic Eliashberg equations, with an assumed μ* of 0.13, the conventional value (arXiv:cond-mat/9604124), which we take at the phonons' root mean square energy", "program": "dft", "known_error": "In our tests on 39 superconductors it gave 0.3 to 5.5 times the measured transition temperature, and typically 1.3 times, on 20 its λ was typically 1.5 times the value inferred from experiment, and a few metals that hardly superconduct, or don't, got transitions of up to 12 K."}, "notes": ["The mesh of phonons stands for a supercell 12 Å wide. The electrons' smearing of 0.4 eV, with which the phonons were calculated, can hide a weak charge-density wave.", "A transition temperature of zero means that none was found down to 0.1 K."], "caution": "Some of these results are doubtful; see the notes after them.", "structure": {"cell": {"a": 3.853, "c": 33.607}, "sites": [["Ti", "4e", 0, 0, 0.0583], ["Ti", "4e", 0, 0, 0.3136], ["Al", "4c", 0, 0.5, 0], ["Al", "4d", 0, 0.5, 0.25], ["Al", "4e", 0, 0, 0.1873], ["Al", "4e", 0, 0, 0.4377], ["Al", "8g", 0, 0.5, 0.1236]], "relaxed_in": "r²SCAN", "starting_structure": "a calculated one from the Materials Cloud three-dimensional crystals database, as copied in the data set Massive Atomic Diversity"}, "values": {"electron_phonon_coupling_lambda": 0.14, "lambda_by_the_element_that_moves": {"Ti": 0.04, "Al": 0.1}, "three_lowest_branches_share_of_lambda_percent": 8, "most_strongly_coupled_share_of_the_zone_that_gives_half_of_lambda_percent": 44, "superconducting_temperature_K": 0.0, "superconducting_temperature_at_other_mu_star_K": {"0.10": 0, "0.16": 0}, "superconducting_temperature_anisotropic_K": 0.0, "sommerfeld_coefficient_with_phonon_enhancement_mJ_per_K2_per_mol_of_formula_units": 3.2, "states_of_both_spins_at_fermi_level_per_eV_per_atom": 0.3, "plasma_energy_eV": 3.4, "root_mean_square_fermi_speed_1e6_m_per_s": 0.48, "coupling_weighted_logarithmic_mean_phonon_energy_meV": 30, "coupling_weighted_root_mean_square_phonon_energy_meV": 33, "lambda_times_mean_square_phonon_energy_meV2": 160, "phonon_energy_below_which_half_of_lambda_lies_meV": 32, "highest_phonon_energy_meV": 51}, "ground_state": {"method": "r²SCAN", "program": "dft", "energy_above_hull_meV_per_atom": 0, "magnetic_order": "none"}, "notes_on_the_results": {"notes": ["With an eighth of the points on the mesh for the Fermi surface, λ comes out 3% lower. The full mesh's density of states is within 3% of the converged one. The phonons' own mesh wasn't refined. The phonons were calculated directly at none of the wavevectors that would double the primitive cell, so an instability there could be missed."]}, "run_times": {"this_property": ["r²SCAN single point, 2 runs (16 atoms): 5 s (49 k-points) and 13 s (324 k-points) on 4 vCPUs (Intel Xeon 6975P-C).", "r²SCAN relaxation (16 atoms, 200 k-points, 4 steps): 5 s on one H100 GPU.", "r²SCAN DFPT electron–phonon coupling with its ground state, Boltzmann resistivity and Eliashberg equations (16 atoms, 243 k-points, 9-point q-mesh, 4,608-point fine k- and q-mesh): 66 min on 60 vCPUs (AMD EPYC).", "Together these used 66 vCPU-hours and 5 s of an H100."]}}